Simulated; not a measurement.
{"formula": "CrNi12Pt3", "space_group": "P4/mmm", "property": "relaxed structure and formation energy", "method": {"name": "r²SCAN", "program": "dft", "known_error": "On magnetic metals in our tests, it missed measured formation enthalpies by 0.08 eV per atom and volumes by 2% on average. Its competing phases and elements may have used any of our builds. Put on one zero, their energies agreed within 0.13 meV per atom in nine of ten, but about one magnetic run in fifty ended in another state."}, "notes": ["A learned potential took the relaxation's first steps, and DFT finished it. No distortion of lower symmetry was looked for, except any that an order of spins or orbitals brings, so the crystal may be unstable against one.", "The values with spin–orbit coupling rest on a further run, with no atom moved and the spins started along c. All the others leave it out.", "The hull is built from a list of measured and predicted phases of these elements, in the same method. Most of those were relaxed by a learned potential and then loosely by DFT, which in a few left the potential's cell as it was.", "In our tests the cohesive energies of 22 transition metals missed by 0.4 eV per atom on average, and a compound carries its elements' errors in proportion.", "The states at the Fermi level are averaged over about 0.1 eV.", "A label such as Ni1 counts that element's sites, in the structure's order.", "The formation energy is relative to antiferromagnetic bcc Cr, ferromagnetic fcc Ni and fcc Pt.", "Our list of phases has no other structure of this formula, so none was compared.", "r²SCAN puts the magnetic metals Cr, Fe and Co too low in energy beside many of their compounds, so one that has been made can seem unstable, most of all where that element is among its competing phases. In our tests, the formation energies of CoSb, Co₂P, Zr₂Co, HfCo₂, FeGe, FeSi and Cr₃Si lay about 0.1 to 0.2 eV per atom above measured ones, but those of Pt's alloys with Cr or Fe (CrPt₃, FePt, FePt₃ and Fe₃Pt) lay about as far below.", "r²SCAN can give a metal moments that are too large, or that the real one lacks, and can choose the wrong order."], "caution": "Some of these results are doubtful; see the notes after them.", "structure": {"cell": {"a": 3.605, "c": 14.433}, "sites": [["Cr", "1a", 0, 0, 0], ["Ni", "1c", 0.5, 0.5, 0], ["Ni", "1d", 0.5, 0.5, 0.5], ["Ni", "2h", 0.5, 0.5, 0.2467], ["Ni", "4i", 0, 0.5, 0.1211], ["Ni", "4i", 0, 0.5, 0.3735], ["Pt", "1b", 0, 0, 0.5], ["Pt", "2g", 0, 0, 0.248]], "relaxed_in": "r²SCAN", "before_relaxation": {"source": "a calculated one from the Alexandria database", "space_group": "P4/mmm", "cell": {"a": 3.629, "c": 14.506}, "sites": [["Cr", "1a", 0, 0, 0], ["Ni", "1c", 0.5, 0.5, 0], ["Ni", "1d", 0.5, 0.5, 0.5], ["Ni", "2h", 0.5, 0.5, 0.2454], ["Ni", "4i", 0, 0.5, 0.1177], ["Ni", "4i", 0, 0.5, 0.3732], ["Pt", "1b", 0, 0, 0.5], ["Pt", "2g", 0, 0, 0.2464]]}}, "values": {"formation_energy_eV_per_atom": -0.049, "energy_above_hull_meV_per_atom": 55, "cohesive_energy_eV_per_atom": 4.82, "band_gap_eV": 0.0, "states_at_fermi_level_per_eV_per_atom": 1.0, "unenhanced_sommerfeld_coefficient_mJ_per_K2_per_mol_of_atoms": 2.35, "density_g_per_cm3": 11.88, "volume_Å3_per_atom": 11.72, "magnetic_order": "ferrimagnetic", "kind_of_order_is_decided_in_this_method": false, "net_moment_μB_per_formula_unit": 9.36, "formation_energy_with_spin_orbit_eV_per_atom": -0.048, "band_gap_with_spin_orbit_eV": 0.0, "states_at_fermi_level_with_spin_orbit_per_eV_per_atom": 1.02, "dimensions_of_bonding": 3, "is_polar": false, "nearest_neighbours_Å": {"Cr–Ni": 2.51, "Ni–Ni": 2.51, "Ni–Pt": 2.55}, "neighbours": {"Cr": "12 Ni (8 at 2.51 and 4 at 2.55 Å) [cuboctahedron]", "Ni1": "8 Ni at 2.51 Å and 4 Cr at 2.55 Å [cuboctahedron]", "Ni2, Ni3 and Ni5": "4 Pt at 2.55 to 2.57 Å and 8 Ni at 2.55 to 2.57 Å [cuboctahedron]", "Ni4": "2 Cr at 2.51 Å, 8 Ni (2 at 2.51, 4 at 2.55 and 2 at 2.56 Å) and 2 Pt at 2.57 Å [cuboctahedron]", "Pt1 and Pt2": "12 Ni at 2.55 to 2.57 Å [cuboctahedron]"}, "shortest_distances_of_other_pairs_Å": {"Cr–Pt": 3.58, "Cr–Cr": 3.6, "Pt–Pt": 3.6}, "lowest_mixture_of_other_formulas": [{"formula": "Ni3Pt", "space_group": "Pm-3m", "share_of_atoms": 0.5, "formation_energy_eV_per_atom": -0.09, "structure_is_from": "the Materials Project"}, {"formula": "Ni", "share_of_atoms": 0.375}, {"formula": "CrPt", "space_group": "P4/mmm", "share_of_atoms": 0.125, "formation_energy_eV_per_atom": -0.477, "structure_is_from": "the Materials Project"}], "energy_above_that_mixture_meV_per_atom": 55}, "notes_on_the_results": {"notes": ["The magnetic order is undecided, since the lowest states are too close to rank with confidence."]}, "run_times": {"relaxation_and_ground_state": ["The learned potential PET-OMat, first guess at the structure, which DFT may not use (16 atoms): 7 s on 4 vCPUs (AMD EPYC).", "r²SCAN single point, 4 runs (16 atoms): from 25 s (256 k-points, light settings) to 46 s (256 k-points, spin-polarised, light settings) on 4 vCPUs (Intel Xeon), summing to 2.3 min.", "r²SCAN single point, 11 runs (spin-polarised): from 9 s (16 atoms, 324 k-points, light settings) to 12 min (64 atoms, 392 k-points) on 16 vCPUs, summing to 30 min.", "r²SCAN relaxation, 6 runs (spin-polarised): from 36 s (16 atoms, 200 k-points, 5 steps) to 5.7 min (32 atoms, 784 k-points, 4 steps) on 16 vCPUs, summing to 16 min.", "r²SCAN single point, 2 runs (32 atoms, 128 k-points, spin-polarised, light settings): 3.5 to 6.7 min each on 16 vCPUs (Intel Xeon).", "r²SCAN single point with band energies (32 atoms, 784 k-points, bands at 85 k-points, spin-polarised): 8.0 min on 16 vCPUs (Intel Xeon).", "r²SCAN single point with density of states (32 atoms, 50 k-points, 400-point k-mesh for the density of states, spin-polarised): 63 s on 16 vCPUs (Intel Xeon).", "r²SCAN+SOC single point with density of states (32 atoms, 50 k-points, 400-point k-mesh for the density of states): 4.7 min on 16 vCPUs (Intel Xeon).", "Together these used 19 vCPU-hours."]}}